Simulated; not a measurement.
{"formula": "BaSr2As2", "space_group": "P-3m1", "property": "self-trapping of a carrier as a small polaron", "of": {"carrier": "electron"}, "method": {"name": "r²SCAN+rVV10 supercell at one k-point, searched from several distortions in PBEsol, with the carrier's self-interaction avoided by taking its energy from an orbital of the distorted, neutral cell and its forces from a run with a twentieth of it", "program": "VASP 6.6.1, with our DFT code for the permittivities", "known_error": "In 34 cases in oxides and halides, of which only three were free holes, it agreed with measurement on whether a carrier traps itself."}, "notes": ["A starting distortion around a single atom was calculated for Ba and Sr, and for no other element.", "The remaining notes are on the crystal's structure and ground state.", "The gap in r²SCAN+rVV10 is typically 20 to 30% too narrow, by our tests."], "structure": {"cell": {"a": 5.116, "c": 7.905}, "sites": [["Ba", "1a", 0, 0, 0], ["Sr", "2d", "1/3", "2/3", 0.3496], ["As", "2d", "1/3", "2/3", 0.7591]], "relaxed_in": "r²SCAN+rVV10", "starting_structure": "a calculated one from the Alexandria database"}, "values": {"trapping_energy_eV": 0.0}, "ground_state": {"method": "r²SCAN+rVV10", "program": "our DFT code", "energy_above_hull_meV_per_atom": 2, "magnetic_order": "none"}, "notes_on_the_results": {"notes": ["The supercell has 50 atoms, and its images lie 11.9 Å apart. In that cell, at one mean-value k-point, away from Γ, VASP relaxed two starting distortions with PBEsol, in which none bound the electron, and then the likeliest of them with r²SCAN+rVV10. In r²SCAN+rVV10, at that k-point, the undistorted cell's lowest empty orbital is 55% on Ba, 37% on Sr and 8% on As, counting only what lies within spheres about the atoms, which would miss much of it if it is s-like.", "No self-trapped electron was found. From the likeliest starting structure it spread too far to count as localised in both functionals, even when the forces that it exerts on the atoms were artificially increased. So the trapping energy is given as 0. A large polaron, wider than the cell, isn't ruled out."]}, "run_times": {"this_property": ["Our DFT code, r²SCAN single point, 2 runs (5 atoms): 7 s (75 k-points) and 9 s (288 k-points) on 4 vCPUs (AMD EPYC).", "Our DFT code, r²SCAN single point with band energies, 4 runs (5 atoms, 75 k-points): from 8 s (bands at 21 k-points) to 12 s (bands at 61 k-points) on 4 vCPUs (AMD EPYC), summing to 38 s.", "Our DFT code, r²SCAN DFPT Γ-point phonons, permittivity and Born charges with their ground state (5 atoms, 108 k-points, further k-points of its own for the field's response): 24 s on 16 vCPUs (AMD EPYC)."]}}